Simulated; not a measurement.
{"formula": "Sr2SnSe3", "space_group": "Immm", "property": "electronic permittivity and Born charges", "method": {"name": "HSE06 perturbation theory, with the ions held, on the structure from r²SCAN+rVV10", "program": "dft", "known_error": "In our tests of HSE06 on 19 crystals without moments, the electronic permittivity was typically 2% from the measured one, and at worst 35% too low."}, "notes": ["The indices and the reflectance, at normal incidence, hold well below the gap and above the vibrations, and the polarisability is by Clausius and Mossotti's relation. A single permittivity is a mean over directions, and the single index and the reflectance follow from the mean electronic permittivity. The principal indices are listed lowest first, and the birefringence is their spread.", "Tensors have x along a and y in the plane of a and b, and a Born tensor is that of the atom at its site's listed position, with a row for each direction of the field. An element's sites are numbered in the structure's order.", "The values leave out spin–orbit coupling.", "The remaining notes are on the crystal's structure and ground state.", "The gap in r²SCAN+rVV10 is typically 20 to 30% too narrow, by our tests."], "caution": "Some of these results are doubtful; see the notes after them.", "structure": {"cell": {"a": 4.367, "b": 6.161, "c": 13.13}, "sites": [["Sr", "4i", 0, 0, 0.3341], ["Sn", "2a", 0, 0, 0], ["Se", "2d", 0.5, 0, 0.5], ["Se", "4j", 0.5, 0, 0.1638]], "relaxed_in": "r²SCAN+rVV10", "starting_structure": "a calculated one from the Alexandria database"}, "values": {"electronic_permittivity": 7.92, "refractive_index": 2.81, "principal_refractive_indices": [2.543, 2.651, 3.206], "birefringence": 0.663, "reflectance_below_the_gap": 0.226, "electronic_polarisability_Å3_per_formula_unit": 29.4, "electronic_permittivity_tensor": [[7.03, 0, 0], [0, 10.3, 0], [0, 0, 6.46]], "born_charges_e": [{"site": "Sr", "mean": 2.3, "tensor": [[2.23, 0, 0], [0, 2.11, 0], [0, 0, 2.57]]}, {"site": "Sn", "mean": 4.4, "tensor": [[4.52, 0, 0], [0, 5.45, 0], [0, 0, 3.23]]}, {"site": "Se1", "mean": -3.4, "tensor": [[-2.18, 0, 0], [0, -5.76, 0], [0, 0, -2.25]]}, {"site": "Se2", "mean": -2.8, "tensor": [[-3.4, 0, 0], [0, -1.95, 0], [0, 0, -3.05]]}]}, "ground_state": {"method": "r²SCAN+rVV10", "program": "dft", "energy_above_hull_meV_per_atom": 38, "magnetic_order": "none"}, "notes_on_the_results": {"notes": ["Those differ slightly, which adds to the error of any difference between the runs, and can by itself fail a check.", "The field's first k-mesh was too coarse, so HSE06's response is from a finer one.", "The structure's stability wasn't tested in HSE06. In r²SCAN+rVV10 a vibration at Γ is imaginary, at 80i cm⁻¹."]}, "run_times": {"this_property": ["HSE06 single point (6 atoms, 24 k-points): 6 s on 16 vCPUs (AMD EPYC).", "HSE06 DFPT permittivity and Born charges with their ground state (6 atoms, 24 k-points): 4.5 min on 16 vCPUs (AMD EPYC).", "HSE06 DFPT permittivity and Born charges with their ground state (6 atoms, 135 k-points, 2,016-point non-uniform k-mesh for the field's response in a reduced basis, 12-point k-mesh for the exact exchange in that response): 39 min on 32 vCPUs (Intel Xeon).", "r²SCAN DFPT permittivity and Born charges with their ground state (6 atoms, 24 k-points): 88 s on 4 vCPUs (Intel Xeon).", "r²SCAN DFPT permittivity and Born charges with their ground state (6 atoms, 72 k-points, 243-point k-mesh for the density and further k-points of its own for the field's response): 3.2 min on 4 vCPUs (AMD EPYC).", "Together these used 22 vCPU-hours."]}}